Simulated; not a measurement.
{"formula": "PrTmS3", "space_group": "P2_1/m", "property": "orbital make-up of the electronic states", "method": {"name": "r²SCAN, with Löwdin's projections of the states", "program": "our DFT code", "known_error": "In our tests on 61 crystals, our DFT code and VASP agreed within 0.05 eV on a centre and 1 point on a share nine times in ten, but another choice of orbitals often changes a share by 10 to 60% of itself, and typically moves a centre by 0.1 eV, or by 0.3 for an early metal's d and 0.7 for a metal's p."}, "notes": ["Our DFT code projects the states on free atoms' orbitals, made orthogonal by Löwdin's method, and our own script averages over energy, so counts and shares are approximate.", "A shell's centre is the mean energy of the middle 80% of its filled states, over all its element's atoms, and its marks are the means around their 10% and 90% points. Its count includes its share of the bonds, so a formally empty shell has one too.", "Energies are from the valence-band top, and states are counted down to −17 eV. A shell may have gaps between its marks, so its centre is a mean and needn't be a level. Weight in a distant band can pull a mark far out, and the centre too.", "The shares of the highest filled and the lowest empty state are means over any states that are degenerate with them. Those within 0.3 eV can differ, since a flatter band nearby can outweigh that state.", "The rest of the states lies in shells that aren't named, such as most elements' outer s, or in no orbital, as between the atoms. Most metals' empty p shells aren't projected on, so their neighbours' counts and shares take in part of that weight.", "The d shells of Pr and Tm are wide enough to take in part of the neighbours' states, so their weight in the filled states can be too high.", "The remaining notes are on the crystal's structure and ground state.", "A real form can lie above another if it is made at high pressure or temperature. DFT can also misrank two forms, as r²SCAN puts rutile above anatase, and hcp Co above bcc.", "Pr and Tm are calculated as trivalent, with their 4f electrons held in the core, so those moments and levels are left out. Their PAW files are pslibrary's, regenerated with an added f projector that was set by agreement with VASP.", "Tm's empty 4f level may really lie below the conduction band, and narrow the gap."], "values": {"filled_shells": {"Pr 5d": {"electrons_per_atom": 1.8, "centre_eV": null, "lower_mark_eV": null, "upper_mark_eV": -1.2}, "Tm 5d": {"electrons_per_atom": 1.8, "centre_eV": null, "lower_mark_eV": null, "upper_mark_eV": -1.2}, "S 3p": {"electrons_per_atom": 4.7, "centre_eV": -2.21, "lower_mark_eV": -3.8, "upper_mark_eV": -0.8}}, "shares_within_0.3_eV_of_the_valence_band_top_percent": {"S 3p": 92, "Pr 5d": 3, "Tm 5d": 2, "the rest": 3}, "shares_within_0.3_eV_of_the_conduction_band_bottom_percent": {"Pr 5d": 60, "Tm 5d": 25, "S 3p": 9, "the rest": 7}, "shares_of_the_highest_filled_state_percent": {"S 3p": 95, "Tm 5d": 1, "Pr 5d": 1, "the rest": 2}, "shares_of_the_lowest_empty_state_percent": {"Pr 5d": 60, "Tm 5d": 26, "S 3p": 7, "the rest": 7}}, "structure": {"cell": {"a": 11.027, "b": 3.96, "c": 21.493, "beta": 101.4}, "sites": [["Pr", "2e", 0.0895, 0.25, 0.3641], ["Pr", "2e", 0.2015, 0.25, 0.0367], ["Pr", "2e", 0.3079, 0.25, 0.2335], ["Pr", "2e", 0.6963, 0.25, 0.2658], ["Tm", "2e", 0.0298, 0.25, 0.8509], ["Tm", "2e", 0.1814, 0.25, 0.5459], ["Tm", "2e", 0.4467, 0.25, 0.9166], ["Tm", "2e", 0.5223, 0.25, 0.5871], ["S", "2e", 0.0357, 0.25, 0.2289], ["S", "2e", 0.1264, 0.25, 0.6624], ["S", "2e", 0.254, 0.25, 0.8247], ["S", "2e", 0.3647, 0.25, 0.4646], ["S", "2e", 0.4549, 0.25, 0.1345], ["S", "2e", 0.4945, 0.25, 0.7192], ["S", "2e", 0.6422, 0.25, 0.014], ["S", "2e", 0.6572, 0.25, 0.4017], ["S", "2e", 0.7475, 0.25, 0.6725], ["S", "2e", 0.7961, 0.25, 0.8649], ["S", "2e", 0.9147, 0.25, 0.5358], ["S", "2e", 0.9419, 0.25, 0.0563]], "relaxed_in": "r²SCAN", "starting_structure": "a calculated one from the Materials Project"}, "ground_state": {"method": "r²SCAN", "program": "our DFT code", "energy_above_hull_meV_per_atom": 8, "magnetic_order_without_4f_moments": "none"}, "notes_on_the_results": {"notes": ["Part of Pr 5d lies far down, among the s bands, which pull its lower mark down to −10.9 eV, and can pull its centre too, which comes out at −3.35 eV, so neither is given as a value.", "Part of Tm 5d lies far down, among the s bands, which pull its lower mark down to −11.8 eV, and can pull its centre too, which comes out at −3.75 eV, so neither is given as a value.", "The remaining notes are on the crystal's structure and ground state.", "The crystal lies 8 meV per atom above another structure of this formula, one built by analogy with a form of PrLuS₃, in space group Cmcm.", "At its size, the gap in r²SCAN is typically 20 to 40% too narrow, by our tests, and can be under half the real one."]}, "run_times": {"this_property": ["Our DFT code, r²SCAN single point with density of states (40 atoms, 72 k-points, 210-point k-mesh for the density of states): 2.7 min on 16 vCPUs (AMD EPYC)."]}}